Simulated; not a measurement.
{"formula": "ScIrPtAl", "space_group": "F-43m", "property": "plasma frequency and Fermi velocity", "method": {"name": "r²SCAN", "program": "The DFT code and BoltzTraP2 26.3.1", "known_error": "In our tests on 28 metals, its plasma frequencies missed the measured ones by 13% in the median and were mostly too high, most of all in the magnets Fe and FeSn, at 1.7 and 2.6 times the measured."}, "notes": ["BoltzTraP2 interpolated the bands from 120 irreducible k-points. The sums over the Fermi surface are at 300 K, without spin–orbit coupling. The plasma frequency is Drude's, unscreened. All electrons are taken to have one mean free path λ, which isn't calculated. Correlations that make electrons heavier are left out."], "values": {"plasma_frequency_eV": 5.84, "rms_fermi_velocity_1e5_m_per_s": 6.31, "resistivity_times_mean_free_path_1e-16_ohm_m2": 9.46}, "structure": {"cell": {"a": 6.279}, "sites": [["Sc", "4a", 0, 0, 0], ["Ir", "4c", 0.25, 0.25, 0.25], ["Pt", "4d", 0.75, 0.75, 0.75], ["Al", "4b", 0.5, 0.5, 0.5]], "relaxed_in": "r²SCAN", "starting_structure": "a calculated one from the Alexandria database"}, "ground_state": {"method": "r²SCAN", "program": "dft", "energy_above_hull_meV_per_atom": 102, "magnetic_order": "none"}, "notes_on_the_results": {"notes": ["On their own k-mesh, these sums have 0.51 states per eV and atom at the Fermi level."]}, "run_times": {"this_property": ["r²SCAN single point with band energies, 3 runs (4 atoms, 9×9×9 k-mesh): from 9 s (bands at 56 k-points) to 17 s (bands at 320 k-points) on 4 vCPUs (Intel Xeon), summing to 41 s.", "BoltzTraP2, band interpolation and Boltzmann transport, 2 runs (4 atoms, 3 bands): 7 s (56 irreducible k-points) and 8 s (120 irreducible k-points) on 4 vCPUs (AMD EPYC).", "Together these used 3.7 vCPU-minutes."]}}